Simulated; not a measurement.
{"series": "N atoms in place of O in amorphous InGaZnO₄ of low density (5.53 g/cm³)", "what_changes": "the site, named by the metals about the O that was taken out", "about": "These values are gathered from the members' own records, and the series may have further members that aren't given here. A pair of members is compared in the methods that have both. The methods disagree on it if two put it in opposite orders, each by more than any stated margin, and it's otherwise too close to tell if one is within that margin. Signs are counted likewise. A percentage is null where the mean size is within the margin. Agreement between methods doesn't show that they're right.", "quantities": [{"quantity": "the level (+1/−1) from the conduction edge, in eV"}, {"quantity": "the level (+1/0) from the conduction edge, in eV"}, {"quantity": "the level (0/−1) from the conduction edge, in eV"}, {"quantity": "the level (+1/−1) over the valence edge, in eV"}, {"quantity": "the level (+1/0) over the valence edge, in eV"}, {"quantity": "the level (0/−1) over the valence edge, in eV"}, {"quantity": "the correlation energy U, which is the second electron's level less the first's, in eV"}, {"quantity": "the formation energy at charge +1, in eV", "methods_and_checks": ["Plane-wave PAW DFT in our DFT code, in periodic amorphous cells of about 72 metal atoms that a learned potential quenched and r²SCAN relaxed. r²SCAN found the structures, and the hybrids are single points there. DD-PBE0 has 1/ε∞ of exact exchange, and HISS is a double range-separated hybrid. Each site is an O that was chosen at random, apart from its cell's others. \"HSE06, relaxed\" is no single point, but has each structure converged again in HSE06. At each charge DFT relaxed starting structures about the site. Where a first round of those gave a form of the wanted sort, with an even number of electrons, a learned potential proposed more. The lowest form of that sort was taken, which needn't be the lowest in the cell. Where hops were searched, it then settled, step by step, into any lower minimum that it reaches with its charge kept, either over less than 0.2 eV or, if that minimum is no hop away, by a way no higher than its lowest hop. The film wasn't annealed about it. At −1 it's the ion N³⁻ at the chosen O's site, or within 2.5 Å of it. At 0 that N has one hole, and at +1 it's bonded to a neighbouring O, wherever the two then lie. A lone N with two holes, or one that is bonded to several O, wasn't searched. A single hole counts as trapped if two atoms have at least 0.45 of its spin in r²SCAN, by Hirshfeld's moments. r²SCAN tends to spread a hole, and to distort the film too little about it. It may find none where a hybrid would, and the hybrids' single points may bind one too weakly. That, or a missed form, would make the correlation energy U too low. A formation energy has the Fermi level at the same method's conduction edge, counts N from ½N₂ and O from ½O₂ at rest, and has Kumagai and Oba's correction for a charge's images. A level (q/q′) is the Fermi level at which those charges' lowest forms tie. Unless they say otherwise, levels are counted from the same method's conduction edge in the perfect cell, with its atoms at rest, so a positive one is in the band. The valence edge is that cell's highest filled level, and a level under it means that the holes would rather be in the band. Two charges' forms may lie at different places, and what is calculated from both then includes the energy of that move. A site that has no such form, as one that traps nothing, has no value. At 30 sites of ten such defects in three compositions, r²SCAN's search was repeated with up to twice the starts and other random shakes. Of their 55 forms, 51 kept their energy within 0.05 eV. The other four differed by 0.3 to 0.5 eV (20 to 35% of r²SCAN's mean gap), two each way, so a search can miss a lower form. In cells four times as large, relaxed again in r²SCAN at the lower cutoff and with no new search, 55 formation energies moved by 0.13 eV, and 39 levels by 0.12 (root mean squares; both about 9% of that gap). Those of charged added O, of two holes and of two trapped electrons moved by up to 0.5. At the same structures, 16 r²SCAN levels differed in VASP by 0.04 eV, and 47 formation energies by 0.08 (root mean squares; 3 and 6% of that gap). From each method's conduction edge, 27 two-electron levels of added O, and of N, F or Cl in an O's place, lay on average 0.60 eV higher in r²SCAN than in the RPA with G₀W₀'s edge, and 0.42 higher in HSE06 (20 and 14% of G₀W₀'s gap). DD-PBE0's and HISS's differed from the RPA's by 2 and 4% of it (root mean squares). No energy or level of this defect in an amorphous film was compared with a measurement, so those and their trends with composition are unchecked. In crystals, the enthalpies of making Zn₃N₂, GaN and InN from their metals' oxides and N₂, with O₂ given off, were compared with measured ones, at 298 K and with r²SCAN's harmonic modes. HSE06's were 8% too low (0.39 eV for each N; a root mean square), which misses our bar of 0.2 eV, DD-PBE0's 8%, r²SCAN's 6% and HISS's 3%. HSE06's changes between metals were off by 22% of the measured changes, within our bar of 50%. In crystalline ZnO, the (0/−1) level's depth under the conduction edge was compared with a measured optical threshold. HSE06's was 45% too shallow (0.95 eV), which misses our bar of 0.3 eV, r²SCAN's 72%, DD-PBE0's 30% and HISS's 27%, though a threshold can overstate a level's depth. There HSE06 puts most of the neutral form's hole on N, as is observed. The level's change between oxides is unchecked. HSE06's gap of amorphous InGaZnO₄ is 21% under measured ones, and DD-PBE0's and HISS's are 8 to 9% over."], "members": [{"member": "cell 1, site 111 (InGa2)", "r²SCAN": 5.86, "HSE06": 5.97, "DD-PBE0": 6.51, "HISS": 6.68, "HSE06, relaxed": 5.97}, {"member": "cell 1, site 145 (In3Ga)", "r²SCAN": 5.51, "HSE06": 5.5, "DD-PBE0": 5.99, "HISS": 5.99, "HSE06, relaxed": 5.5}, {"member": "cell 2, site 116 (In2GaZn)", "r²SCAN": 6.18, "HSE06": 6.47, "DD-PBE0": 7.09, "HISS": 7.46, "HSE06, relaxed": 6.49}, {"member": "cell 2, site 166 (In3Ga)", "r²SCAN": 4.92, "HSE06": 5.05, "DD-PBE0": 5.6, "HISS": 5.84, "HSE06, relaxed": 5.08}, {"member": "cell 3, site 116 (GaZn2)", "r²SCAN": 5.1, "HSE06": 5.32, "DD-PBE0": 5.82, "HISS": 5.9, "HSE06, relaxed": 5.35}, {"member": "cell 3, site 93 (InZn2)", "r²SCAN": 4.94, "HSE06": 5.1, "DD-PBE0": 5.57, "HISS": 5.69, "HSE06, relaxed": 5.15}, {"member": "cell 4, site 130 (In2GaZn)", "r²SCAN": 5.8, "HSE06": 5.99, "DD-PBE0": 6.54, "HISS": 6.7}, {"member": "cell 4, site 86 (InGa2Zn)", "note": "Its defect led to a lower form of the cell.", "r²SCAN": 5.11, "HSE06": 5.09, "DD-PBE0": 5.54, "HISS": 5.44, "HSE06, relaxed": 5.1}, {"member": "cell 5, site 152 (In2Zn2)", "r²SCAN": 5.54, "HSE06": 5.77, "DD-PBE0": 6.3, "HISS": 6.45, "HSE06, relaxed": 5.78}, {"member": "cell 5, site 166 (GaZn3)", "note": "Its defect led to a lower form of the cell.", "r²SCAN": 4.75, "HSE06": 4.93, "DD-PBE0": 5.46, "HISS": 5.59, "HSE06, relaxed": 4.94}, {"member": "cell 6, site 156 (In3Zn)", "r²SCAN": 4.69, "DD-PBE0": 5.09, "HISS": 4.94, "HSE06, relaxed": 4.68}, {"member": "cell 6, site 164 (InGaZn2)", "r²SCAN": 5.84, "HSE06": 6.03, "DD-PBE0": 6.55, "HISS": 6.67, "HSE06, relaxed": 6.05}, {"member": "cell 7, site 136 (InGaZn)", "r²SCAN": 5.22, "HSE06": 5.38, "DD-PBE0": 5.91, "HISS": 6.06, "HSE06, relaxed": 5.39}, {"member": "cell 7, site 152 (InGaZn2)", "r²SCAN": 5.34, "HSE06": 5.5, "DD-PBE0": 6.05, "HISS": 6.15, "HSE06, relaxed": 5.53}, {"member": "cell 8, site 127 (In4)", "r²SCAN": 5.47, "HSE06": 5.63, "DD-PBE0": 6.19, "HISS": 6.37, "HSE06, relaxed": 5.66}, {"member": "cell 8, site 85 (In2Zn)", "r²SCAN": 5.72, "HSE06": 5.93, "DD-PBE0": 6.44, "HISS": 6.58, "HSE06, relaxed": 5.94}]}, {"quantity": "the formation energy at charge 0, in eV", "methods_and_checks": ["Plane-wave PAW DFT in our DFT code, in periodic amorphous cells of about 72 metal atoms that a learned potential quenched and r²SCAN relaxed. r²SCAN found the structures, and the hybrids are single points there. DD-PBE0 has 1/ε∞ of exact exchange, and HISS is a double range-separated hybrid. Each site is an O that was chosen at random, apart from its cell's others. \"HSE06, relaxed\" is no single point, but has each structure converged again in HSE06. At each charge DFT relaxed starting structures about the site. Where a first round of those gave a form of the wanted sort, with an even number of electrons, a learned potential proposed more. The lowest form of that sort was taken, which needn't be the lowest in the cell. Where hops were searched, it then settled, step by step, into any lower minimum that it reaches with its charge kept, either over less than 0.2 eV or, if that minimum is no hop away, by a way no higher than its lowest hop. The film wasn't annealed about it. At −1 it's the ion N³⁻ at the chosen O's site, or within 2.5 Å of it. At 0 that N has one hole, and at +1 it's bonded to a neighbouring O, wherever the two then lie. A lone N with two holes, or one that is bonded to several O, wasn't searched. A single hole counts as trapped if two atoms have at least 0.45 of its spin in r²SCAN, by Hirshfeld's moments. r²SCAN tends to spread a hole, and to distort the film too little about it. It may find none where a hybrid would, and the hybrids' single points may bind one too weakly. That, or a missed form, would make the correlation energy U too low. A formation energy has the Fermi level at the same method's conduction edge, counts N from ½N₂ and O from ½O₂ at rest, and has Kumagai and Oba's correction for a charge's images. A level (q/q′) is the Fermi level at which those charges' lowest forms tie. Unless they say otherwise, levels are counted from the same method's conduction edge in the perfect cell, with its atoms at rest, so a positive one is in the band. The valence edge is that cell's highest filled level, and a level under it means that the holes would rather be in the band. Two charges' forms may lie at different places, and what is calculated from both then includes the energy of that move. A site that has no such form, as one that traps nothing, has no value. At 30 sites of ten such defects in three compositions, r²SCAN's search was repeated with up to twice the starts and other random shakes. Of their 55 forms, 51 kept their energy within 0.05 eV. The other four differed by 0.3 to 0.5 eV (20 to 35% of r²SCAN's mean gap), two each way, so a search can miss a lower form. In cells four times as large, relaxed again in r²SCAN at the lower cutoff and with no new search, 55 formation energies moved by 0.13 eV, and 39 levels by 0.12 (root mean squares; both about 9% of that gap). Those of charged added O, of two holes and of two trapped electrons moved by up to 0.5. At the same structures, 16 r²SCAN levels differed in VASP by 0.04 eV, and 47 formation energies by 0.08 (root mean squares; 3 and 6% of that gap). From each method's conduction edge, 27 two-electron levels of added O, and of N, F or Cl in an O's place, lay on average 0.60 eV higher in r²SCAN than in the RPA with G₀W₀'s edge, and 0.42 higher in HSE06 (20 and 14% of G₀W₀'s gap). DD-PBE0's and HISS's differed from the RPA's by 2 and 4% of it (root mean squares). No energy or level of this defect in an amorphous film was compared with a measurement, so those and their trends with composition are unchecked. In crystals, the enthalpies of making Zn₃N₂, GaN and InN from their metals' oxides and N₂, with O₂ given off, were compared with measured ones, at 298 K and with r²SCAN's harmonic modes. HSE06's were 8% too low (0.39 eV for each N; a root mean square), which misses our bar of 0.2 eV, DD-PBE0's 8%, r²SCAN's 6% and HISS's 3%. HSE06's changes between metals were off by 22% of the measured changes, within our bar of 50%. In crystalline ZnO, the (0/−1) level's depth under the conduction edge was compared with a measured optical threshold. HSE06's was 45% too shallow (0.95 eV), which misses our bar of 0.3 eV, r²SCAN's 72%, DD-PBE0's 30% and HISS's 27%, though a threshold can overstate a level's depth. There HSE06 puts most of the neutral form's hole on N, as is observed. The level's change between oxides is unchecked. HSE06's gap of amorphous InGaZnO₄ is 21% under measured ones, and DD-PBE0's and HISS's are 8 to 9% over."], "members": [{"member": "cell 1, site 111 (InGa2)", "note": "Its own metals are Ga3.", "r²SCAN": 4.51, "DD-PBE0": 4.64, "HISS": 4.71, "HSE06, relaxed": 4.62}, {"member": "cell 1, site 145 (In3Ga)", "note": "Its own metals are In4Ga.", "r²SCAN": 4.77, "HSE06": 4.85, "DD-PBE0": 4.9, "HISS": 5.05, "HSE06, relaxed": 4.83}, {"member": "cell 2, site 116 (In2GaZn)", "note": "Its own metals are InGaZn.", "HSE06": 4.7, "DD-PBE0": 4.71, "HISS": 4.77, "HSE06, relaxed": 4.69}, {"member": "cell 2, site 166 (In3Ga)", "r²SCAN": 4.8, "HSE06": 4.89, "DD-PBE0": 4.92, "HISS": 5.04, "HSE06, relaxed": 4.89}, {"member": "cell 3, site 116 (GaZn2)", "r²SCAN": 4.24, "HSE06": 4.37, "DD-PBE0": 4.38}, {"member": "cell 3, site 93 (InZn2)", "r²SCAN": 4.33, "HSE06": 4.42, "DD-PBE0": 4.41, "HSE06, relaxed": 4.43}, {"member": "cell 4, site 130 (In2GaZn)", "note": "Its own metals are InGaZn.", "r²SCAN": 4.85, "HSE06": 4.96, "DD-PBE0": 4.97, "HISS": 5.05, "HSE06, relaxed": 4.95}, {"member": "cell 4, site 86 (InGa2Zn)", "note": "Its defect led to a lower form of the cell.", "HSE06": 4.87, "DD-PBE0": 4.9, "HISS": 5.04, "HSE06, relaxed": 4.86}, {"member": "cell 5, site 152 (In2Zn2)", "r²SCAN": 4.41, "HSE06": 4.5, "DD-PBE0": 4.51, "HISS": 4.6, "HSE06, relaxed": 4.49}, {"member": "cell 5, site 166 (GaZn3)", "note": "Its own metals are GaZn2. Its defect led to a lower form of the cell."}, {"member": "cell 6, site 156 (In3Zn)", "r²SCAN": 4.55, "HSE06": 4.6, "DD-PBE0": 4.62, "HISS": 4.71, "HSE06, relaxed": 4.6}, {"member": "cell 6, site 164 (InGaZn2)", "note": "Its own metals are InGaZn.", "r²SCAN": 4.44, "HSE06": 4.55, "DD-PBE0": 4.57, "HSE06, relaxed": 4.55}, {"member": "cell 7, site 136 (InGaZn)", "r²SCAN": 4.42, "HSE06": 4.48, "DD-PBE0": 4.48, "HISS": 4.5, "HSE06, relaxed": 4.49}, {"member": "cell 7, site 152 (InGaZn2)", "note": "Its own metals are InZn2.", "r²SCAN": 4.69, "HSE06": 4.95, "DD-PBE0": 4.99, "HISS": 5.14, "HSE06, relaxed": 4.96}, {"member": "cell 8, site 127 (In4)", "r²SCAN": 4.7, "HSE06": 4.75, "DD-PBE0": 4.76, "HISS": 4.85, "HSE06, relaxed": 4.74}, {"member": "cell 8, site 85 (In2Zn)", "r²SCAN": 4.37, "HSE06": 4.37, "DD-PBE0": 4.39, "HISS": 4.47, "HSE06, relaxed": 4.36}]}, {"quantity": "the formation energy at charge −1, in eV", "methods_and_checks": ["Plane-wave PAW DFT in our DFT code, in periodic amorphous cells of about 72 metal atoms that a learned potential quenched and r²SCAN relaxed. r²SCAN found the structures, and the hybrids are single points there. DD-PBE0 has 1/ε∞ of exact exchange, and HISS is a double range-separated hybrid. Each site is an O that was chosen at random, apart from its cell's others. \"HSE06, relaxed\" is no single point, but has each structure converged again in HSE06. At each charge DFT relaxed starting structures about the site. Where a first round of those gave a form of the wanted sort, with an even number of electrons, a learned potential proposed more. The lowest form of that sort was taken, which needn't be the lowest in the cell. Where hops were searched, it then settled, step by step, into any lower minimum that it reaches with its charge kept, either over less than 0.2 eV or, if that minimum is no hop away, by a way no higher than its lowest hop. The film wasn't annealed about it. At −1 it's the ion N³⁻ at the chosen O's site, or within 2.5 Å of it. At 0 that N has one hole, and at +1 it's bonded to a neighbouring O, wherever the two then lie. A lone N with two holes, or one that is bonded to several O, wasn't searched. A single hole counts as trapped if two atoms have at least 0.45 of its spin in r²SCAN, by Hirshfeld's moments. r²SCAN tends to spread a hole, and to distort the film too little about it. It may find none where a hybrid would, and the hybrids' single points may bind one too weakly. That, or a missed form, would make the correlation energy U too low. A formation energy has the Fermi level at the same method's conduction edge, counts N from ½N₂ and O from ½O₂ at rest, and has Kumagai and Oba's correction for a charge's images. A level (q/q′) is the Fermi level at which those charges' lowest forms tie. Unless they say otherwise, levels are counted from the same method's conduction edge in the perfect cell, with its atoms at rest, so a positive one is in the band. The valence edge is that cell's highest filled level, and a level under it means that the holes would rather be in the band. Two charges' forms may lie at different places, and what is calculated from both then includes the energy of that move. A site that has no such form, as one that traps nothing, has no value. At 30 sites of ten such defects in three compositions, r²SCAN's search was repeated with up to twice the starts and other random shakes. Of their 55 forms, 51 kept their energy within 0.05 eV. The other four differed by 0.3 to 0.5 eV (20 to 35% of r²SCAN's mean gap), two each way, so a search can miss a lower form. In cells four times as large, relaxed again in r²SCAN at the lower cutoff and with no new search, 55 formation energies moved by 0.13 eV, and 39 levels by 0.12 (root mean squares; both about 9% of that gap). Those of charged added O, of two holes and of two trapped electrons moved by up to 0.5. At the same structures, 16 r²SCAN levels differed in VASP by 0.04 eV, and 47 formation energies by 0.08 (root mean squares; 3 and 6% of that gap). From each method's conduction edge, 27 two-electron levels of added O, and of N, F or Cl in an O's place, lay on average 0.60 eV higher in r²SCAN than in the RPA with G₀W₀'s edge, and 0.42 higher in HSE06 (20 and 14% of G₀W₀'s gap). DD-PBE0's and HISS's differed from the RPA's by 2 and 4% of it (root mean squares). No energy or level of this defect in an amorphous film was compared with a measurement, so those and their trends with composition are unchecked. In crystals, the enthalpies of making Zn₃N₂, GaN and InN from their metals' oxides and N₂, with O₂ given off, were compared with measured ones, at 298 K and with r²SCAN's harmonic modes. HSE06's were 8% too low (0.39 eV for each N; a root mean square), which misses our bar of 0.2 eV, DD-PBE0's 8%, r²SCAN's 6% and HISS's 3%. HSE06's changes between metals were off by 22% of the measured changes, within our bar of 50%. In crystalline ZnO, the (0/−1) level's depth under the conduction edge was compared with a measured optical threshold. HSE06's was 45% too shallow (0.95 eV), which misses our bar of 0.3 eV, r²SCAN's 72%, DD-PBE0's 30% and HISS's 27%, though a threshold can overstate a level's depth. There HSE06 puts most of the neutral form's hole on N, as is observed. The level's change between oxides is unchecked. HSE06's gap of amorphous InGaZnO₄ is 21% under measured ones, and DD-PBE0's and HISS's are 8 to 9% over."], "members": [{"member": "cell 1, site 111 (InGa2)", "note": "Its own metals are InGa2Zn.", "r²SCAN": 4.25, "HSE06": 4.06, "DD-PBE0": 3.64, "HISS": 3.93, "HSE06, relaxed": 4.02}, {"member": "cell 1, site 145 (In3Ga)", "note": "Its own metals are In4Ga.", "r²SCAN": 4.23, "HSE06": 3.96, "DD-PBE0": 3.56, "HISS": 3.88, "HSE06, relaxed": 3.92}, {"member": "cell 2, site 116 (In2GaZn)", "r²SCAN": 3.72, "HSE06": 3.49, "DD-PBE0": 3.07, "HISS": 3.32, "HSE06, relaxed": 3.45}, {"member": "cell 2, site 166 (In3Ga)", "r²SCAN": 4.11, "HSE06": 3.84, "DD-PBE0": 3.41, "HISS": 3.64, "HSE06, relaxed": 3.8}, {"member": "cell 3, site 116 (GaZn2)", "note": "One of its forms is shallow in r²SCAN.", "r²SCAN": 4.57, "HSE06": 4.41, "DD-PBE0": 4.01, "HISS": 4.3}, {"member": "cell 3, site 93 (InZn2)", "note": "Its own metals are InGaZn2. ", "r²SCAN": 3.96, "HSE06": 3.71, "DD-PBE0": 3.27, "HISS": 3.5, "HSE06, relaxed": 3.67}, {"member": "cell 4, site 130 (In2GaZn)", "r²SCAN": 4.12, "HSE06": 3.87, "DD-PBE0": 3.45, "HISS": 3.71, "HSE06, relaxed": 3.83}, {"member": "cell 4, site 86 (InGa2Zn)", "note": "Its defect led to a lower form of the cell.", "r²SCAN": 3.74, "HSE06": 3.5, "DD-PBE0": 3.07, "HISS": 3.32, "HSE06, relaxed": 3.46}, {"member": "cell 5, site 152 (In2Zn2)", "r²SCAN": 4.24, "HSE06": 4.01, "DD-PBE0": 3.59, "HISS": 3.87, "HSE06, relaxed": 3.97}, {"member": "cell 5, site 166 (GaZn3)", "note": "Its defect led to a lower form of the cell.", "r²SCAN": 3.7, "HSE06": 3.49, "DD-PBE0": 3.07, "HISS": 3.29, "HSE06, relaxed": 3.46}, {"member": "cell 6, site 156 (In3Zn)", "note": "Its own metals are In4Zn.", "r²SCAN": 4.14, "HSE06": 3.94, "DD-PBE0": 3.54, "HISS": 3.91, "HSE06, relaxed": 3.9}, {"member": "cell 6, site 164 (InGaZn2)", "r²SCAN": 3.99, "HSE06": 3.82, "DD-PBE0": 3.43, "HISS": 3.8, "HSE06, relaxed": 3.77}, {"member": "cell 7, site 136 (InGaZn)", "note": "Its own metals are In2GaZn.", "r²SCAN": 3.81, "HSE06": 3.63, "DD-PBE0": 3.24, "HISS": 3.58, "HSE06, relaxed": 3.59}, {"member": "cell 7, site 152 (InGaZn2)", "r²SCAN": 3.83, "HSE06": 3.7, "DD-PBE0": 3.3, "HISS": 3.62, "HSE06, relaxed": 3.66}, {"member": "cell 8, site 127 (In4)", "r²SCAN": 4.03, "HSE06": 3.76, "DD-PBE0": 3.34, "HISS": 3.62, "HSE06, relaxed": 3.72}, {"member": "cell 8, site 85 (In2Zn)", "note": "Its own metals are In2Zn2.", "r²SCAN": 4.0, "HSE06": 3.78, "DD-PBE0": 3.36, "HISS": 3.64, "HSE06, relaxed": 3.75}], "agreement": {"margin": 0.05, "all methods": {"on_each_member's_sign": {"agree": 16, "disagree": 0}, "on_each_pair's_order": {"agree": 91, "disagree": 4, "too_close_to_tell": 25}}, "HSE06 against r²SCAN": {"on_each_member's_sign": {"agree": 16, "disagree": 0}, "on_each_pair's_order": {"agree": 100, "disagree": 0, "too_close_to_tell": 20}, "mean_difference": -0.217, "mean_absolute_difference_as_percent_of_the_mean_size": 5.4, "mean_absolute_difference_in_changes_between_members_as_percent_of_their_mean_size": 18.3}, "DD-PBE0 against r²SCAN": {"on_each_member's_sign": {"agree": 16, "disagree": 0}, "on_each_pair's_order": {"agree": 97, "disagree": 0, "too_close_to_tell": 23}, "mean_difference": -0.631, "mean_absolute_difference_as_percent_of_the_mean_size": 15.7, "mean_absolute_difference_in_changes_between_members_as_percent_of_their_mean_size": 22.8}, "HISS against r²SCAN": {"on_each_member's_sign": {"agree": 16, "disagree": 0}, "on_each_pair's_order": {"agree": 92, "disagree": 4, "too_close_to_tell": 24}, "mean_difference": -0.344, "mean_absolute_difference_as_percent_of_the_mean_size": 8.6, "mean_absolute_difference_in_changes_between_members_as_percent_of_their_mean_size": 39.1}, "HSE06, relaxed against r²SCAN": {"on_each_member's_sign": {"agree": 15, "disagree": 0}, "on_each_pair's_order": {"agree": 85, "disagree": 0, "too_close_to_tell": 20}, "mean_difference": -0.26, "mean_absolute_difference_as_percent_of_the_mean_size": 6.5, "mean_absolute_difference_in_changes_between_members_as_percent_of_their_mean_size": 20.6}}}, {"quantity": "the energy of filling the same site's vacancy from ½N₂, from charge 0 to −1, with electrons at the conduction edge, in eV", "methods_and_checks": ["Plane-wave PAW DFT in our DFT code, in periodic amorphous cells of about 72 metal atoms that a learned potential quenched and r²SCAN relaxed. r²SCAN found the structures, and the hybrids are single points there. DD-PBE0 has 1/ε∞ of exact exchange, and HISS is a double range-separated hybrid. Each site is an O that was chosen at random, apart from its cell's others. \"HSE06, relaxed\" is no single point, but has each structure converged again in HSE06. At each charge DFT relaxed starting structures about the site. Where a first round of those gave a form of the wanted sort, with an even number of electrons, a learned potential proposed more. The lowest form of that sort was taken, which needn't be the lowest in the cell. Where hops were searched, it then settled, step by step, into any lower minimum that it reaches with its charge kept, either over less than 0.2 eV or, if that minimum is no hop away, by a way no higher than its lowest hop. The film wasn't annealed about it. At −1 it's the ion N³⁻ at the chosen O's site, or within 2.5 Å of it. At 0 that N has one hole, and at +1 it's bonded to a neighbouring O, wherever the two then lie. A lone N with two holes, or one that is bonded to several O, wasn't searched. A single hole counts as trapped if two atoms have at least 0.45 of its spin in r²SCAN, by Hirshfeld's moments. r²SCAN tends to spread a hole, and to distort the film too little about it. It may find none where a hybrid would, and the hybrids' single points may bind one too weakly. That, or a missed form, would make the correlation energy U too low. A formation energy has the Fermi level at the same method's conduction edge, counts N from ½N₂ and O from ½O₂ at rest, and has Kumagai and Oba's correction for a charge's images. A level (q/q′) is the Fermi level at which those charges' lowest forms tie. Unless they say otherwise, levels are counted from the same method's conduction edge in the perfect cell, with its atoms at rest, so a positive one is in the band. The valence edge is that cell's highest filled level, and a level under it means that the holes would rather be in the band. Two charges' forms may lie at different places, and what is calculated from both then includes the energy of that move. A site that has no such form, as one that traps nothing, has no value. At 30 sites of ten such defects in three compositions, r²SCAN's search was repeated with up to twice the starts and other random shakes. Of their 55 forms, 51 kept their energy within 0.05 eV. The other four differed by 0.3 to 0.5 eV (20 to 35% of r²SCAN's mean gap), two each way, so a search can miss a lower form. In cells four times as large, relaxed again in r²SCAN at the lower cutoff and with no new search, 55 formation energies moved by 0.13 eV, and 39 levels by 0.12 (root mean squares; both about 9% of that gap). Those of charged added O, of two holes and of two trapped electrons moved by up to 0.5. At the same structures, 16 r²SCAN levels differed in VASP by 0.04 eV, and 47 formation energies by 0.08 (root mean squares; 3 and 6% of that gap). From each method's conduction edge, 27 two-electron levels of added O, and of N, F or Cl in an O's place, lay on average 0.60 eV higher in r²SCAN than in the RPA with G₀W₀'s edge, and 0.42 higher in HSE06 (20 and 14% of G₀W₀'s gap). DD-PBE0's and HISS's differed from the RPA's by 2 and 4% of it (root mean squares). No energy or level of this defect in an amorphous film was compared with a measurement, so those and their trends with composition are unchecked. In crystals, the enthalpies of making Zn₃N₂, GaN and InN from their metals' oxides and N₂, with O₂ given off, were compared with measured ones, at 298 K and with r²SCAN's harmonic modes. HSE06's were 8% too low (0.39 eV for each N; a root mean square), which misses our bar of 0.2 eV, DD-PBE0's 8%, r²SCAN's 6% and HISS's 3%. HSE06's changes between metals were off by 22% of the measured changes, within our bar of 50%. In crystalline ZnO, the (0/−1) level's depth under the conduction edge was compared with a measured optical threshold. HSE06's was 45% too shallow (0.95 eV), which misses our bar of 0.3 eV, r²SCAN's 72%, DD-PBE0's 30% and HISS's 27%, though a threshold can overstate a level's depth. There HSE06 puts most of the neutral form's hole on N, as is observed. The level's change between oxides is unchecked. HSE06's gap of amorphous InGaZnO₄ is 21% under measured ones, and DD-PBE0's and HISS's are 8 to 9% over."], "members": [{"member": "cell 1, site 111 (InGa2)", "r²SCAN": 0.71, "HSE06": 0.73, "DD-PBE0": 0.22, "HISS": 0.19, "HSE06, relaxed": 0.71}, {"member": "cell 1, site 145 (In3Ga)", "r²SCAN": 1.82, "HSE06": 1.91, "DD-PBE0": 1.49, "HISS": 1.62, "HSE06, relaxed": 1.86}, {"member": "cell 2, site 116 (In2GaZn)", "r²SCAN": -0.26, "HSE06": -0.32, "HSE06, relaxed": -0.36}, {"member": "cell 2, site 166 (In3Ga)", "r²SCAN": 0.36, "HSE06": 0.35, "DD-PBE0": -0.17, "HISS": -0.27}, {"member": "cell 3, site 116 (GaZn2)", "note": "The bare vacancy is shallow in r²SCAN.", "HSE06": 1.01, "DD-PBE0": 0.51, "HISS": 0.42}, {"member": "cell 4, site 130 (In2GaZn)", "r²SCAN": 0.38, "HSE06": 0.29, "DD-PBE0": -0.23, "HISS": -0.34, "HSE06, relaxed": 0.26}, {"member": "cell 5, site 152 (In2Zn2)", "r²SCAN": 0.84, "DD-PBE0": 0.3, "HISS": 0.23, "HSE06, relaxed": 0.78}, {"member": "cell 6, site 156 (In3Zn)", "r²SCAN": 1.3, "HSE06": 1.45, "DD-PBE0": 1.01, "HSE06, relaxed": 1.41}, {"member": "cell 6, site 164 (InGaZn2)", "r²SCAN": 0.02, "HSE06": -0.01, "DD-PBE0": -0.5, "HSE06, relaxed": -0.05}, {"member": "cell 7, site 136 (InGaZn)", "note": "The bare vacancy is shallow in r²SCAN.", "r²SCAN": 0.19, "HSE06": 0.01, "DD-PBE0": -0.57, "HISS": -0.76, "HSE06, relaxed": -0.03}, {"member": "cell 7, site 152 (InGaZn2)", "r²SCAN": 0.26, "DD-PBE0": -0.2, "HISS": -0.22, "HSE06, relaxed": 0.27}, {"member": "cell 8, site 127 (In4)", "r²SCAN": 0.38, "HSE06": 0.39, "DD-PBE0": -0.12, "HISS": -0.17, "HSE06, relaxed": 0.36}, {"member": "cell 8, site 85 (In2Zn)", "r²SCAN": 0.54, "HSE06": 0.57, "DD-PBE0": 0.06, "HISS": 0.0, "HSE06, relaxed": 0.54}]}, {"quantity": "the energy of filling the same site's vacancy from ½N₂, from charge +2 to −1, with electrons at the conduction edge, in eV", "methods_and_checks": ["Plane-wave PAW DFT in our DFT code, in periodic amorphous cells of about 72 metal atoms that a learned potential quenched and r²SCAN relaxed. r²SCAN found the structures, and the hybrids are single points there. DD-PBE0 has 1/ε∞ of exact exchange, and HISS is a double range-separated hybrid. Each site is an O that was chosen at random, apart from its cell's others. \"HSE06, relaxed\" is no single point, but has each structure converged again in HSE06. At each charge DFT relaxed starting structures about the site. Where a first round of those gave a form of the wanted sort, with an even number of electrons, a learned potential proposed more. The lowest form of that sort was taken, which needn't be the lowest in the cell. Where hops were searched, it then settled, step by step, into any lower minimum that it reaches with its charge kept, either over less than 0.2 eV or, if that minimum is no hop away, by a way no higher than its lowest hop. The film wasn't annealed about it. At −1 it's the ion N³⁻ at the chosen O's site, or within 2.5 Å of it. At 0 that N has one hole, and at +1 it's bonded to a neighbouring O, wherever the two then lie. A lone N with two holes, or one that is bonded to several O, wasn't searched. A single hole counts as trapped if two atoms have at least 0.45 of its spin in r²SCAN, by Hirshfeld's moments. r²SCAN tends to spread a hole, and to distort the film too little about it. It may find none where a hybrid would, and the hybrids' single points may bind one too weakly. That, or a missed form, would make the correlation energy U too low. A formation energy has the Fermi level at the same method's conduction edge, counts N from ½N₂ and O from ½O₂ at rest, and has Kumagai and Oba's correction for a charge's images. A level (q/q′) is the Fermi level at which those charges' lowest forms tie. Unless they say otherwise, levels are counted from the same method's conduction edge in the perfect cell, with its atoms at rest, so a positive one is in the band. The valence edge is that cell's highest filled level, and a level under it means that the holes would rather be in the band. Two charges' forms may lie at different places, and what is calculated from both then includes the energy of that move. A site that has no such form, as one that traps nothing, has no value. At 30 sites of ten such defects in three compositions, r²SCAN's search was repeated with up to twice the starts and other random shakes. Of their 55 forms, 51 kept their energy within 0.05 eV. The other four differed by 0.3 to 0.5 eV (20 to 35% of r²SCAN's mean gap), two each way, so a search can miss a lower form. In cells four times as large, relaxed again in r²SCAN at the lower cutoff and with no new search, 55 formation energies moved by 0.13 eV, and 39 levels by 0.12 (root mean squares; both about 9% of that gap). Those of charged added O, of two holes and of two trapped electrons moved by up to 0.5. At the same structures, 16 r²SCAN levels differed in VASP by 0.04 eV, and 47 formation energies by 0.08 (root mean squares; 3 and 6% of that gap). From each method's conduction edge, 27 two-electron levels of added O, and of N, F or Cl in an O's place, lay on average 0.60 eV higher in r²SCAN than in the RPA with G₀W₀'s edge, and 0.42 higher in HSE06 (20 and 14% of G₀W₀'s gap). DD-PBE0's and HISS's differed from the RPA's by 2 and 4% of it (root mean squares). No energy or level of this defect in an amorphous film was compared with a measurement, so those and their trends with composition are unchecked. In crystals, the enthalpies of making Zn₃N₂, GaN and InN from their metals' oxides and N₂, with O₂ given off, were compared with measured ones, at 298 K and with r²SCAN's harmonic modes. HSE06's were 8% too low (0.39 eV for each N; a root mean square), which misses our bar of 0.2 eV, DD-PBE0's 8%, r²SCAN's 6% and HISS's 3%. HSE06's changes between metals were off by 22% of the measured changes, within our bar of 50%. In crystalline ZnO, the (0/−1) level's depth under the conduction edge was compared with a measured optical threshold. HSE06's was 45% too shallow (0.95 eV), which misses our bar of 0.3 eV, r²SCAN's 72%, DD-PBE0's 30% and HISS's 27%, though a threshold can overstate a level's depth. There HSE06 puts most of the neutral form's hole on N, as is observed. The level's change between oxides is unchecked. HSE06's gap of amorphous InGaZnO₄ is 21% under measured ones, and DD-PBE0's and HISS's are 8 to 9% over."], "members": [{"member": "cell 1, site 111 (InGa2)", "r²SCAN": 1.41, "HSE06": 1.02, "DD-PBE0": -0.34, "HISS": -0.02, "HSE06, relaxed": 0.94}, {"member": "cell 1, site 145 (In3Ga)", "r²SCAN": 1.75, "HSE06": 1.35, "DD-PBE0": -0.02, "HISS": 0.28, "HSE06, relaxed": 1.27}, {"member": "cell 2, site 116 (In2GaZn)", "r²SCAN": -0.25, "HSE06": -0.73, "DD-PBE0": -2.12, "HISS": -1.94}, {"member": "cell 2, site 166 (In3Ga)", "r²SCAN": 0.76, "HSE06": 0.22, "DD-PBE0": -1.25, "HISS": -1.25, "HSE06, relaxed": 0.14}, {"member": "cell 3, site 116 (GaZn2)", "r²SCAN": 1.98, "HSE06": 1.47, "DD-PBE0": 0.07, "HISS": 0.2}, {"member": "cell 4, site 130 (In2GaZn)", "r²SCAN": 0.7, "HSE06": 0.13, "DD-PBE0": -1.29, "HISS": -1.01, "HSE06, relaxed": -0.01}, {"member": "cell 5, site 152 (In2Zn2)", "r²SCAN": 1.12, "HSE06": 0.53, "DD-PBE0": -0.91, "HISS": -0.79, "HSE06, relaxed": 0.42}, {"member": "cell 6, site 156 (In3Zn)", "r²SCAN": 1.98, "HSE06": 1.56, "DD-PBE0": 0.18, "HISS": 0.63, "HSE06, relaxed": 1.45}, {"member": "cell 6, site 164 (InGaZn2)", "r²SCAN": -0.58, "HSE06": -0.98, "DD-PBE0": -2.37, "HISS": -2.03, "HSE06, relaxed": -1.08}, {"member": "cell 7, site 136 (InGaZn)", "r²SCAN": 0.42, "HSE06": -0.14, "DD-PBE0": -1.57, "HISS": -1.39, "HSE06, relaxed": -0.26}, {"member": "cell 7, site 152 (InGaZn2)", "r²SCAN": 0.72, "HSE06": 0.42, "DD-PBE0": -0.93, "HISS": -0.46, "HSE06, relaxed": 0.29}, {"member": "cell 8, site 127 (In4)", "r²SCAN": -0.4, "HSE06": -0.85, "DD-PBE0": -2.27, "HISS": -2.04, "HSE06, relaxed": -0.94}, {"member": "cell 8, site 85 (In2Zn)", "r²SCAN": 0.1, "HSE06": -0.39, "DD-PBE0": -1.82, "HISS": -1.64}]}]}